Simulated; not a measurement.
{"step": "cyclo[CH2CH2CH2CHCHCH]* → chd* + H*", "abbreviations": {"chd": "1,3-cyclohexadiene, C6H8"}, "face": "CsCl-type RuSi(110)", "about": "Part of a network of reactions for the thermal atomic layer deposition of RuSi on itself. The slab was cut from the crystal at rev-vdW-DF2's lattice (a = 2.931 Å), and is 6.3 Å thick, with its lowest 50% of atoms held and Ru and Si outermost. In rev-vdW-DF2 it had the lowest surface energy of 8 endings of 5 low-index faces that aren't polar, each in its smallest cell, at chemical potentials midway between those of the film's equilibria with its two neighbouring solids. In rev-vdW-DF2's tests of this slab with Cl, CO and an adatom, a finer k-mesh than the energies' moved an energy of adsorption by up to 0.03 eV (1.5%), a wider cell (where the site was the same) by 0.02 eV (1.1%), and more held layers by 0.04 eV (2.2%), where the percentages are of those energies' mean size. The film is taken to be this form of the crystal, though it may grow in another, or be amorphous.", "method": "Plane-wave PAW DFT in our DFT code. rev-vdW-DF2 made the structures and vibrations, from starts that learned potentials proposed, and r²SCAN+rVV10, optB88-vdW and RPBE are single points on those structures. optB88-vdW is close kin to rev-vdW-DF2, so their agreement shows little, and RPBE has no dispersion, so it binds large fragments too weakly. A star marks what is adsorbed. Each fragment is alone in its cell on a clean face, where a film that grows is crowded and rough. Energies are electronic, with no zero-point energy unless they say so. The slab is Ru32Si32, with its lowest 32 atoms held, in a cell of 0.97 nm² by 25 Å, with a dipole correction. Its k-mesh is 2×2 shifted for structures and 3×3 for energies, which are extrapolated from a Gaussian smearing of 0.2 eV. Each energy had a search for lower electronic states. rev-vdW-DF2's also tested for a magnet, and the other methods have spin only where it found one. Wavenumbers are with the slab held still, so by the reduced mass the stretch of a bond to one of its atoms is too low, by up to about half where that atom is much the lighter. Reactants and products are each at their lowest found, and apart, from runs that aren't among those timed here. Atoms count as bonded within 1.22 times the sum of their covalent radii plus 0.1 Å, and hollows of different stacking aren't told apart.", "search": "The learned potential PET-MAD began 18 scans and 40 guesses with the bonds half made, and refined the lowest, which it also tried at 24 other places. Another learned potential climbed from 32 copies of the lowest tops. DFT tried 2 of the lowest paths, and a lower one may exist. Moves between sites and conformers are taken to be faster than the step. One calculator jumped between all these structures, which is the likely cause of any warning on its trajectory's energy.", "known_errors": ["Against 15 barriers of small molecules on Ru, Rh, Ir and NiAl, derived from measurements (three are those of functionals that match molecular beams, one of them RPBE), the mean absolute error was 0.41 eV (46% of the mean size) in rev-vdW-DF2, 0.50 (55%) in r²SCAN+rVV10, 0.35 (39%) in optB88-vdW and 0.16 (18%) in RPBE. On average rev-vdW-DF2 put the 7 from the gas 0.56 eV (77%) too low, the 5 splittings on the surface 0.29 eV (31%) too low and the 3 recombinations 0.28 eV (22%) too high. In rev-vdW-DF2, 29 differences between them of over 0.2 eV (0.87 on average) were 58% off, and 86% had the right sign. So rev-vdW-DF2 missed our pass mark (0.2 eV and 25%, with differences under 50% off and 85% right in sign). RPBE met it. Trends between faces are barely tested. No measured case had a halogen, a precursor or a large ligand, or was on Mo or a silicide.", "A random 162 steps were searched again on PET-MAD alone, about three times as hard and from another seed. In rev-vdW-DF2 its top was over 0.1 eV lower (about 14% of a typical barrier) in 24, and that much higher in 11. Only 10 of the lower ones were converged saddles that lead to the products, and those were at most 0.5 eV lower.", "As a test of the program alone, VASP made r²SCAN+rVV10 single points on the same structures for 1099 steps of smaller fragments without spin. Its barriers differed from our DFT code's by a mean 0.004 eV (0.6% of their mean size), and by at most 0.03."], "outcome": "The top is a saddle that was converged on DFT's forces, with a negative curvature along its mode. DFT relaxations from its two sides gave the structures before and after it. Those could stop at 0.05 eV/Å, so either may be a shelf and no true minimum.", "top_above_the_reactants_eV": {"rev-vdW-DF2": 0.73, "r²SCAN+rVV10": 0.72, "optB88-vdW": 0.85, "RPBE": 0.91, "range": "0.19 eV, 24% of their mean size (0.13 eV without RPBE)"}, "reaction_energy_eV": {"rev-vdW-DF2": -0.03, "r²SCAN+rVV10": -0.07, "optB88-vdW": 0.05, "RPBE": 0.15, "range": "0.22 eV, of values near zero (0.12 eV without RPBE)", "signs": "differ"}, "rates": {"about": "By transition-state theory, at kT/h over the highest in free energy of the top and the two sides, with no tunnelling, diffusion or count of equivalent paths. Where two fragments meet, a constant is per site, and is to be multiplied by both coverages. The adsorbate's atoms vibrate harmonically on a rigid slab, with imaginary modes and those under 50 cm⁻¹ raised to that, which understates the entropy of what is loosely bound.", "°C": [200, 300, 400], "forward": {"rev-vdW-DF2_zero_point_change_to_the_top_eV": -0.14, "rev-vdW-DF2_prefactor_over_the_top_at_300_°C_per_s": "5.1e+12", "log10_rate_constant_per_s": {"rev-vdW-DF2": [6.4, 7.5, 8.4], "r²SCAN+rVV10": [6.6, 7.7, 8.5], "optB88-vdW": [5.1, 6.5, 7.5], "RPBE": [4.5, 6.0, 7.0], "range": [2.1, 1.7, 1.5], "range_without_RPBE": [1.5, 1.2, 1.0]}}, "backward": {"rev-vdW-DF2_zero_point_change_to_the_top_eV": -0.01, "rev-vdW-DF2_prefactor_over_the_top_at_300_°C_per_s": "4.4e+12", "log10_rate_constant_per_s": {"rev-vdW-DF2": [4.6, 6.0, 7.0], "r²SCAN+rVV10": [4.4, 5.9, 6.9], "optB88-vdW": [4.2, 5.7, 6.7], "RPBE": [4.7, 6.1, 7.1], "range": [0.5, 0.4, 0.4], "range_without_RPBE": [0.4, 0.3, 0.3]}}}, "in_rev-vdW-DF2": {"apart": {"cyclo[CH2CH2CH2CHCHCH]*": "C to 1 Ru (×3)", "chd*": "C to 1 Ru (×4)", "H*": "H to 1 Ru"}, "along_the_path": {"before": {"eV_against_the_top_on_the_structures_mesh": -0.74, "parting_C11–H13_Å": 1.1, "bonded": "C to 1 Ru (×3)"}, "top": {"eV_against_the_top_on_the_structures_mesh": 0.0, "parting_C11–H13_Å": 1.66, "bonded": "C to 1 Ru (×4); H to 1 Ru"}, "after": {"eV_against_the_top_on_the_structures_mesh": -0.24, "parting_C11–H13_Å": 2.35, "bonded": "C to 1 Ru (×4); H to 2 Ru and 1 Si"}}, "at_the_top": {"bonds_to_the_slab_Å": {"C1–Ru(s)": [2.27], "C3–Ru(s)": [2.31], "C11–Ru(s)": [2.35], "H13–Ru(s)": [1.69], "C14–Ru(s)": [2.29]}, "own_bonds_Å": {"C1–C3": 1.41, "C3–C5": 1.51, "C5–C8": 1.55, "C8–C11": 1.52, "C1–C14": 1.48, "C11–C14": 1.42}, "bader_charge_e": -0.28, "bader_charges_e": {"C1": -0.12, "C3": -0.1, "C5": 0.03, "C8": 0.03, "C11": -0.07, "C14": -0.11}, "work_function_eV": {"clean": 5.14, "with_it": 3.98}, "d_band_centre_of_the_bonded_atoms_when_clean_eV": -1.33, "largest_move_of_a_slab_atom_Å": 0.31, "wavenumbers_cm-1": "609i 91 98 130 184 205 292 323 394 454 521 537 564 758 788 822 862 872 886 911 973 980 1066 1087 1142 1173 1200 1238 1266 1313 1333 1367 1399 1414 1436 1462 1649 2875 2882 2910 2940 3017 3042 3050 3058", "structure_Å": "C1 0.00 0.00 2.13; H2 -0.44 0.98 2.33; C3 1.38 -0.19 2.32; H4 1.96 0.70 2.56; C5 1.92 -1.47 2.93; H6 2.87 -1.77 2.43; H7 2.22 -1.20 3.96; C8 0.96 -2.68 2.98; H9 1.42 -3.55 2.46; H10 0.84 -3.00 4.03; C11 -0.45 -2.45 2.46; H12 -1.20 -3.13 2.90; H13 -0.55 -3.53 1.20; C14 -0.93 -1.15 2.16; H15 -1.97 -0.92 2.39; Ru(s) 0.93 0.04 0.06; Ru(s) -0.85 -2.24 0.15"}}, "run_times": ["a search for a fragment's poses with the learned potential PET-MAD (79 atoms): 336 s on 16 vCPUs (AMD EPYC).", "a search for a step's saddles with the learned potential PET-MAD (79 atoms): 928 s on 16 vCPUs (AMD EPYC).", "rev-vdW-DF2 search for a saddle and its ends in our DFT code, with the learned potential PET-MAD choosing the steps (79 atoms): 619 s on 16 vCPUs (AMD EPYC).", "rev-vdW-DF2 relaxation of a slab in our DFT code (64 atoms): 22 s on 16 vCPUs (AMD EPYC).", "rev-vdW-DF2 single point on a slab in our DFT code, with a search for lower electronic states, 3 runs (64 to 79 atoms): 13 to 204 s each on 16 vCPUs (AMD EPYC).", "r²SCAN+rVV10 single point on a slab in our DFT code, with a search for lower electronic states, 2 runs (64 to 79 atoms): 79 to 189 s each on 16 vCPUs (AMD EPYC).", "optB88-vdW single point on a slab in our DFT code, with a search for lower electronic states, 2 runs (64 to 79 atoms): 22 to 28 s each on 16 vCPUs (AMD EPYC).", "RPBE single point on a slab in our DFT code, with a search for lower electronic states, 2 runs (64 to 79 atoms): 19 to 32 s each on 16 vCPUs (AMD EPYC).", "searches for saddles and their ends with a learned potential, and not DFT (79 atoms): 21 s on one shared H100.", "rev-vdW-DF2 force constants of an adsorbate by finite differences in our DFT code, 3 runs (79 atoms): 232 to 437 s each on 16 vCPUs (AMD EPYC)."]}